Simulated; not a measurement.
{"formula": "Y4BiAs2Se", "space_group": "P2/m", "property": "orbital make-up of the electronic states", "method": {"name": "r²SCAN+rVV10, with Löwdin's projections of the states", "program": "our DFT code", "known_error": "In our tests on 61 crystals, our DFT code and VASP agreed within 0.05 eV on a centre and 1 point on a share nine times in ten, but another choice of orbitals often changes a share by 10 to 60% of itself, and typically moves a centre by 0.1 eV, or by 0.3 for an early metal's d and 0.7 for a metal's p."}, "notes": ["Our DFT code projects the states on free atoms' orbitals, made orthogonal by Löwdin's method, and our own script averages over energy, so counts and shares are approximate.", "A shell's centre is the mean energy of the middle 80% of its filled states, over all its element's atoms, and its marks are the means around their 10% and 90% points. Its count includes its share of the bonds, so a formally empty shell has one too.", "Energies are from the Fermi level, and states are counted down to −17 eV. A shell may have gaps between its marks, so its centre is a mean and needn't be a level. Weight in a distant band can pull a mark far out, and the centre too.", "Densities of states are of both spins, and are converged to about 5%, except beside narrow peaks and in dips. Those at the Fermi level are averaged over about 0.1 eV, so beside a steep edge they take in its tail.", "The rest of the states lies in shells that aren't named, such as most elements' outer s, or in no orbital, as between the atoms. Most metals' empty p shells aren't projected on, so their neighbours' counts and shares take in part of that weight.", "The d shell of Y is wide enough to take in part of the neighbours' states, so its weight in the filled states and at the Fermi level can be too high.", "These states are calculated without spin–orbit coupling, which would split Bi 6p and Se 4p."], "structure": {"cell": {"a": 7.226, "b": 4.169, "c": 7.284, "beta": 109.26}, "sites": [["Y", "2m", 0.2489, 0, 0.734], ["Y", "2n", 0.2611, 0.5, 0.269], ["Bi", "1a", 0, 0, 0], ["As", "1f", 0, 0.5, 0.5], ["As", "1g", 0.5, 0, 0.5], ["Se", "1e", 0.5, 0.5, 0]], "relaxed_in": "r²SCAN+rVV10", "starting_structure": "a calculated one from the Alexandria database"}, "values": {"filled_shells": {"Y 4d": {"electrons_per_atom": 2.0, "centre_eV": null, "lower_mark_eV": null, "upper_mark_eV": -1.0}, "Bi 6s": {"electrons_per_atom": 1.6, "centre_eV": -11.27, "lower_mark_eV": -11.7, "upper_mark_eV": -10.6}, "Bi 6p": {"electrons_per_atom": 3.8, "centre_eV": -2.63, "lower_mark_eV": -4.4, "upper_mark_eV": -1.5}, "As 4s": {"electrons_per_atom": 1.5, "centre_eV": -11.27, "lower_mark_eV": -11.7, "upper_mark_eV": -10.8}, "As 4p": {"electrons_per_atom": 4.0, "centre_eV": -3.22, "lower_mark_eV": -4.5, "upper_mark_eV": -2.2}, "Se 4p": {"electrons_per_atom": 4.7, "centre_eV": -4.54, "lower_mark_eV": -5.3, "upper_mark_eV": -3.1}}, "states_at_the_fermi_level_per_eV_per_atom": 0.24, "mean_states_per_eV_per_atom_in_ranges_from_the_fermi_level": {"−1.5 to 0 eV": 0.14, "−0.3 to 0 eV": 0.21, "0 to 0.3 eV": 0.33, "0 to 1.5 eV": 0.44}, "shares_at_the_fermi_level_percent": {"Y 4d": 81, "As 4p": 6, "Bi 6p": 5, "Se 4p": 3, "the rest": 5}, "states_at_the_fermi_level_per_eV_per_atom_of_its_element": {"Y 4d": 0.39, "Bi 6s": 0.002, "Bi 6p": 0.098, "As 4s": 0.002, "As 4p": 0.057, "Se 4p": 0.053}}, "ground_state": {"method": "r²SCAN+rVV10", "program": "our DFT code", "energy_above_hull_meV_per_atom": 36, "magnetic_order": "none"}, "notes_on_the_results": {"notes": ["Part of Y 4d lies far down, among the s bands, which pull its lower mark down to −9.3 eV, and can pull its centre too, which comes out at −3.44 eV, so neither is given as a value.", "Within 1.5 eV of the Fermi level the density of states, per eV and atom and averaged over about 0.1 eV, is highest (0.64) at the upper end of that range. Within 1.5 eV of the Fermi level it is lowest (0.063) at −0.85 eV."]}, "run_times": {"this_property": ["Our DFT code, r²SCAN+rVV10 single point with density of states (8 atoms, 225 k-points, 1,600-point k-mesh for the density of states): 44 s on 16 vCPUs (AMD EPYC)."]}}